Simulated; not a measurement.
{"property": "capture of carriers at a defect's level", "host": "β-Ga₂O₃", "formula": "Ga2O3", "space_group": "C2/m", "defect": "Be on a site of Ga next to C on a site of O", "symbol": "Be_Ga–C_O", "level": "(+2/+1)", "lies_on": "site 1 of Ga's 2 kinds (4 O at a mean 1.84 Å in the crystal) and site 1 of O's 3 kinds (3 Ga at a mean 1.91 Å in the crystal)", "method": "Every value is calculated by DFT, and not measured, in our plane-wave PAW DFT code. Each is under its method's name: the screened hybrid HSE06; DD-r²SCAN, which is r²SCAN with a share of 1/ε∞ = 0.265 of unscreened exact exchange; the middle-range hybrid HISS; or plain r²SCAN, whose gap is too narrow. The cell has 170 sites, on r²SCAN's lattice, with one mean-value k-point and smooth cutoffs centred on 510 eV (HSE06 and HISS) and 540 eV (DD-r²SCAN and r²SCAN). Each charge's start came from a search of many sites, shapes and spins in r²SCAN and HSE06, on an earlier build. HSE06 relaxed those starts. To find two states that a downhill path joins, one charge's structure is then given the other charge and relaxed. Each method relaxed both states at those spins, and followed each along the line through the minima, with closed shells kept unpolarised. Lower electronic states were searched for at both minima's structures, and not at the other points. The points take a looser SCF tolerance than the default, which moved a test's energy by under 0.2 meV. Where the carrier leaves its orbital on the defect, the difference of the two curves is extended as a straight line. Levels have Kumagai and Oba's correction (Phys. Rev. B 89, 195205), and count from that method's own band edges. The ions beyond the cell are added, as a second vibration that a point charge displaces, to the relaxation energies, Huang–Rhys factors, light, barriers and cross-sections. Cross-sections follow Alkauskas, Yan and Van de Walle (Phys. Rev. B 90, 075202), on each method's anharmonic curves. All take HSE06's electron–phonon coupling with the bands within 26 meV of the edge, uncorrected for the cell's charge, and a point charge's Sommerfeld factor at HSE06's harmonic mean mass. That analysis is by our own code. There is no spin–orbit coupling, dispersion term, vibrational entropy or narrowing of the gap by vibrations.", "lab_check": {"result": "This kind missed most of the marks that were set before it was compared with measurements. Only its levels passed. The figures are HSE06's, mostly for Si, Ge and GaN, and no gate oxide or silicon nitride was checked.", "levels": "Passed in HSE06 and DD-r²SCAN, and missed in the other two. 55 of 57 were found, and missed by 0.13 eV on average (10% of the gap), and by up to 0.67. DD-r²SCAN's missed by 0.13, HISS's by 0.18 and r²SCAN's by 0.28. Differences within a host missed by 0.14 eV, which is 90% of their mean size, though those over 0.2 eV had the right sign in 93% of pairs. The only three in oxides (Ga₂O₃ and ZnO) were all about 0.4 eV too shallow (34 to 71% of their depth). HSE06's gaps of GaN and AlN are 8% too narrow, and the other hybrids' 5 to 16% too wide. Oxides' gaps may be further off.", "relaxation_energies": "Missed. 20 were too large by 0.17 eV on average (53% of the measured mean), as an offset and not a factor, and the other hybrids' were larger still. In GaN about 0.07 eV of that comes from how the measured ones are defined. Changes within a host were good to 28%, and those over 0.1 eV had the right sign in 96% of pairs. Ten phonon energies were 37% too low, largely as they leave out the ions beyond the cell.", "light": "Missed. All 16 energies were too low, by 0.45 eV on average (17%; DD-r²SCAN's missed by 12% and HISS's by 11%) and by up to 1.3 in ZnO, though changes over 0.2 eV within a host all had the right sign. Ten widths in GaN were within 11% on average, but their order was unreliable.", "cross_sections": "Missed badly. 30 of 44 got a value. The 16 that release under three times their relaxation energy were off by a median factor of 10, and by up to 10⁵. The other 14 were off by a median factor of about 6,000, and by up to 10¹⁰ or more, nearly all too low, as were all 7 at attractive centres.", "barriers": "Missed. The cross-sections' own had a value for only 11, which missed by 0.02 eV on average, or as much as their size. Of the 16 classical barriers on the curves, 8 were under 0.1 eV, and the rest were 0.12 to 2.3 eV. So a high barrier or a small cross-section here doesn't show that the real capture is slow."}, "known_error": "A random sample, of 69 levels of 25 defects, was repeated in HSE06 in a cell about twice as large, at one k-point. In gaps over 2 eV the levels moved by 0.3% of the gap on average, the relaxation energies by 1.5% of their mean and the barriers by 5% of theirs. In narrower gaps those were 1.3%, 7% and 27%, the last mostly in a few cases. Cross-sections typically moved under twofold, but at worst by over 10⁵ (in Ge). By the later, fuller set of those repeats, about one in nine distances between the minima, and one in seven Huang–Rhys factors, moved by 10% or more. Searching 26 crossings in all coordinates changed their barriers by about 20% of their mean, and lowered 5 by over 0.1 eV. In a small cell, VASP's HSE06 repeated 172 sums of the two relaxation energies to 0.3% of their mean in the wider gaps, and to 0.5% in the narrower. In one more it ended in another electronic state, and was 55% higher. A barrier that rests on an extended curve is rough. Searching 61 defects again, with three times the random moves, found a lower state at 7 of their 183 stable charges (4%).", "definitions": "Q is the mass-weighted distance along the straight line from the higher charge's minimum (x = 0) to the lower's (x = 1). A charge's relaxation energy is its energy at the other's structure above its own minimum. Its phonon energy is from the cell's curvature along Q about that minimum, and its Huang–Rhys factor counts the phonons in its relaxation. A barrier on the curves is the least classical energy at which the two states meet, with the carrier at its band's edge. Tunnelling or a crossing off the line can make a real activation energy far lower, and a repulsive centre's field adds to it. Marcus's is (released − λ)²/4λ, for the mean relaxation energy λ, where the two are within twofold. A capture is inverted if it releases more than the final charge's relaxation energy. Light's energies are vertical ones, between the level and that band's edge. They're given where they lie in the gap and both charges keep the carrier on the defect, and don't show that it glows. A width is at half height, for a Gaussian. It takes one vibration along the line for all those in the cell, and so is narrower than they would give wherever soft and stiff ones both take part. A cross-section is for direct capture by many phonons alone, into one final structure, and is the coefficient over √(3kT/m), with the density-of-states mass. It leaves out capture through excited or hydrogen-like states, other vibrations, Auger capture and light, so a real one can be far larger. The carrier is taken to be in its band, though many oxides trap holes by themselves. A host's atom between the sites, with an empty site beside it, has sometimes just swung aside by about 1 Å, with its bonds whole. A small v is a vacancy.", "notes_with_values_in_HSE06_unless_they_name_another_method": ["In this host HSE06 traps a hole with no defect, about 0.24 eV from its band's edge. So a defect binds one only by as much as its level is deeper than that.", "Some of these results are doubtful; see the notes after them."], "band_gap_eV": {"HSE06": 4.21, "DD-r²SCAN": 5.54, "HISS": 5.39, "r²SCAN": 3.02}, "level_above_valence_band_eV": {"HSE06": 3.72, "DD-r²SCAN": 4.62, "HISS": 4.57, "r²SCAN": 2.41}, "distance_between_the_minima_u½Å": {"HSE06": 4.12, "DD-r²SCAN": 4.28, "HISS": 4.41, "r²SCAN": 7.76}, "longest_move_of_an_atom_Å": {"HSE06": 0.4, "DD-r²SCAN": 0.42, "HISS": 0.43, "r²SCAN": 0.7}, "part_of_each_relaxation_energy_from_ions_beyond_the_cell_eV": 0.3, "states": [{"charge": 2, "net_spin_μB": 1, "structure_in_HSE06": "One O lies between the sites, with 1 C at 1.35 Å, 1 Ga at 1.91 Å, 1 Be at 2.11 Å and 1 O at 2.20 Å. One Be lies 0.41 Å from a 4-fold site of Ga, with 3 O at 1.53 to 1.72 Å. One C lies between the sites, with 2 O at 1.35 to 1.39 Å and 1 Ga at 2.02 Å. A 3-fold site of O is empty, 1.76 Å from the O, 3.54 Å from the Be and 1.59 Å from the C. A 4-fold site of O is empty, 1.25 Å from the O, 2.25 Å from the Be and 2.55 Å from the C. The two empty sites are 2.84 Å apart.", "relaxation_energy_eV": {"HSE06": 1.54, "DD-r²SCAN": 1.69, "HISS": 1.78, "r²SCAN": 1.71}, "phonon_energy_meV": {"HSE06": 23, "DD-r²SCAN": 23, "HISS": 24, "r²SCAN": 24}, "Huang_Rhys_factor": {"HSE06": 58.0, "DD-r²SCAN": 63.0, "HISS": 66.0, "r²SCAN": 63.0}}, {"charge": 1, "net_spin_μB": 0, "structure_in_HSE06": "One O lies between the sites, with 1 C at 1.43 Å, 1 Be at 1.81 Å, 1 Ga at 1.94 Å and 1 O at 2.19 Å. One Be lies on a 4-fold site of Ga, with 4 O at 1.56 to 1.81 Å. One C lies between the sites, with 2 O at 1.43 Å and 2 Ga at 2.07 to 2.19 Å. A 3-fold site of O is empty, 1.94 Å from the O, 3.41 Å from the Be and 1.85 Å from the C. A 4-fold site of O is empty, 1.24 Å from the O, 2.10 Å from the Be and 2.65 Å from the C. The two empty sites are 2.84 Å apart.", "relaxation_energy_eV": {"HSE06": 1.23, "DD-r²SCAN": 1.51, "HISS": 1.63, "r²SCAN": 1.35}, "phonon_energy_meV": {"HSE06": 34, "DD-r²SCAN": 35, "HISS": 36, "r²SCAN": 24}, "Huang_Rhys_factor": {"HSE06": 31.0, "DD-r²SCAN": 38.0, "HISS": 41.0, "r²SCAN": 47.0}}], "electron_capture": {"reaction": "Be_Ga–C_O(+2) + e⁻ → Be_Ga–C_O(+1)", "centre": "attractive", "energy_released_eV": {"HSE06": 0.49, "DD-r²SCAN": 0.92, "HISS": 0.82, "r²SCAN": 0.61}, "barrier_rests_on_an_extended_curve_in": "HSE06 and r²SCAN", "Marcus's_barrier_eV": {"HSE06": 0.15, "DD-r²SCAN": 0.07, "HISS": 0.12, "r²SCAN": 0.14}, "absorbed_light_that_frees_the_carrier_eV": {"HSE06": 2.03, "DD-r²SCAN": 2.61, "HISS": 2.6, "r²SCAN": 2.32}, "doubts_on_the_cross_section": "An attractive centre often captures much faster through its hydrogen-like states.", "direct_multiphonon_cross_section_at_300_K_cm²": {"HSE06": 2.4e-16, "DD-r²SCAN": 2.3e-14, "HISS": 2e-15}, "its_range_among_the_hybrids_in_decades": 2.0, "in_HSE06": {"coupling_eV_per_u½Å": 0.062, "coupling_taken_at": "Be_Ga–C_O(+1)", "Sommerfeld_factor_at_300_K": 15.0, "coefficient_at_300_K_cm³_per_s": 5.5e-09, "cross_section_cm²": {"150 K": 4e-18, "450 K": 1.2e-15}, "its_activation_energy_near_300_K_eV": 0.12}}, "hole_capture": {"reaction": "Be_Ga–C_O(+1) + h⁺ → Be_Ga–C_O(+2)", "centre": "repulsive", "energy_released_eV": {"HSE06": 3.72, "DD-r²SCAN": 4.62, "HISS": 4.57, "r²SCAN": 2.41}, "barrier_on_the_curves_eV": {"DD-r²SCAN": "over 2.5"}, "Marcus's_barrier_eV": {"HSE06": 0.98, "DD-r²SCAN": 1.43, "HISS": 1.21, "r²SCAN": 0.13}, "emitted_light_eV": {"HSE06": 2.18, "DD-r²SCAN": 2.93, "HISS": 2.79, "r²SCAN": 0.7}, "its_width_at_0_K_eV": {"HSE06": 0.54, "DD-r²SCAN": 0.55, "HISS": 0.57, "r²SCAN": 0.47}, "doubts_on_the_cross_section": "A point charge overstates the repulsion of so heavy or weakly screened a carrier.", "direct_multiphonon_cross_section_at_300_K_cm²": {"HSE06": "under 1e-24", "DD-r²SCAN": "under 1e-24", "HISS": "under 1e-24"}, "in_HSE06": {"coupling_eV_per_u½Å": 0.027, "coupling_taken_at": "Be_Ga–C_O(+1)", "Sommerfeld_factor_at_300_K": 1.4e-05}}, "agreement_between_methods": {"the_level_lies": {"in the gap's upper half": "HSE06, DD-r²SCAN, HISS and r²SCAN"}, "the_lower_barrier_on_the_curves_is": {"the electron's": "HSE06, DD-r²SCAN and HISS", "the hole's": "r²SCAN"}, "the_electron's_capture_is": {"not inverted": "HSE06, DD-r²SCAN, HISS and r²SCAN"}, "the_hole's_capture_is": {"inverted": "HSE06, DD-r²SCAN, HISS and r²SCAN"}, "range_of_λ_among_the_hybrids_as_percent_of_its_mean": 20}, "atoms_in_HSE06": {"orbital_that_takes_the_carrier": "By Löwdin's projections at x = 0.5 and one k-point, which can make like atoms differ, it has 42% on C1 (mostly p), 13% on Ga1 (mostly p), 9% on O1 (mostly p), 5% on Ga6 (mostly p) and 5% on O2 (mostly p), and 3% on the half of the atoms that is furthest from the defect.", "bonds_and_near_distances_that_change_most_Å_from_+2_to_+1": ["Ga6–C1 2.823 → 2.192", "O1–Be1 2.106 → 1.814", "O2–Ga7 2.295 → 2.124", "Ga6–O9 1.843 → 1.972", "O8–Ga9 2.125 → 2.022", "Ga8–O7 2.282 → 2.358"], "columns": "atom | place at x = 0, in Å from the defect's middle | move to x = 1, in Å | moments at x = 0 and 1, in μB | Bader charges likewise", "nearest_atoms": ["O1 | -0.23 0.07 0.27 | 0.09 0.24 -0.09 | 0.13 0.00 | -1.31 -1.33", "Be1 | 1.81 0.43 -0.12 | -0.15 0.02 0.05 | 0.01 0.00 | 1.75 1.76", "C1 | -0.32 -0.02 -1.07 | -0.05 0.36 -0.15 | 0.50 0.00 | 0.67 0.37", "O2 | 0.94 0.29 -1.59 | 0.03 0.08 -0.12 | 0.09 0.00 | -1.36 -1.33", "O3 | 2.44 -0.90 0.31 | -0.03 0.04 -0.01 | 0.00 0.00 | -1.47 -1.46", "O4 | 2.38 1.80 0.30 | -0.02 0.01 0.01 | 0.00 0.00 | -1.47 -1.46", "Ga1 | -1.69 -0.88 -2.29 | 0.01 -0.07 0.09 | 0.07 0.00 | 1.79 1.54", "Ga2 | -1.92 0.74 0.86 | 0.03 0.02 0.03 | 0.02 0.00 | 2.01 2.01", "Ga3 | -1.79 -2.69 0.92 | 0.01 0.01 -0.06 | 0.01 0.00 | 2.00 1.98", "Ga4 | -0.04 -1.16 2.88 | 0.01 0.00 -0.01 | 0.00 0.00 | 2.02 2.02", "Ga5 | -0.05 2.21 2.96 | -0.01 0.01 0.02 | 0.00 0.00 | 2.02 2.02", "O5 | -0.28 0.50 3.83 | 0.02 -0.01 0.01 | 0.00 0.00 | -1.33 -1.33", "O6 | -1.58 2.18 -0.39 | -0.22 0.07 0.13 | 0.03 0.00 | -1.34 -1.34", "O7 | -1.88 2.02 2.23 | 0.00 -0.02 0.08 | 0.00 0.00 | -1.34 -1.35", "Ga6 | -1.88 2.04 -2.20 | 0.19 -0.18 0.12 | 0.03 0.00 | 1.98 1.91", "O8 | -0.52 2.00 -3.51 | 0.03 0.03 -0.09 | 0.01 0.00 | -1.34 -1.34", "Ga7 | 1.37 2.08 -2.97 | 0.00 -0.03 0.01 | 0.01 0.00 | 2.04 2.04", "Ga8 | -1.77 3.70 0.69 | -0.05 0.06 0.05 | 0.00 0.00 | 2.05 2.04", "O9 | -2.86 3.56 -2.53 | 0.08 -0.11 0.02 | 0.00 0.00 | -1.33 -1.33", "Ga9 | -0.38 3.55 -4.96 | 0.01 -0.02 0.01 | 0.00 0.00 | 2.05 2.05"]}, "curves_in_HSE06": {"columns": "x | Q in u½Å | the cell's energy in eV above its own minimum, of Be_Ga–C_O(+2) | of Be_Ga–C_O(+1). Brackets mark a point that the curve leaves out, as one charge's electrons are changing their state there or before it, and a dash one that wasn't obtained.", "points": ["-1.46 | -6.01 | 2.628 | (3.444)", "-1.11 | -4.58 | 1.433 | (2.285)", "-0.75 | -3.08 | 0.616 | (1.541)", "-0.35 | -1.46 | 0.134 | (1.144)", "0.00 | 0.00 | 0.000 | (0.938)", "0.25 | 1.03 | 0.068 | (0.727)", "0.50 | 2.06 | 0.283 | 0.413", "0.75 | 3.09 | 0.664 | 0.123", "1.00 | 4.12 | 1.243 | 0.000", "1.28 | 5.27 | 2.194 | 0.215", "1.45 | 5.98 | 3.018 | 0.638", "1.64 | 6.75 | 4.192 | 1.447", "1.81 | 7.46 | 5.681 | 2.658"]}, "host_crystal": {"primitive_cell_Å": ["0.0000 3.0398 0.0000", "-1.3888 0.0000 5.6410", "6.1283 -1.5199 0.0022"], "supercell_matrix": [[-2, -2, -1], [-4, 1, 0], [1, -1, -2]], "nearest_image_Å": 12.6, "means_over_directions_in_r²SCAN": {"optical_permittivity": 3.78, "static_permittivity": 11.0, "mean_longitudinal_optical_phonon_meV": 80}, "masses_of_one_band_and_valley_in_HSE06": {"electron": {"density_of_states": 0.27, "harmonic_mean": 0.27}, "hole": {"density_of_states": 3.7, "harmonic_mean": 3.6}}}, "notes_on_the_results": {"notes_with_values_in_HSE06_unless_they_name_another_method": ["In Be_Ga–C_O(+2), C has left its site.", "Be_Ga–C_O(+2) is never the lowest charge (a negative U), by at least 0.40 eV: +3 and +1 are equal at 2.95 eV from the valence band's edge, though their lowest states and its own aren't all on one kind of site.", "This Be_Ga–C_O(+1) lies 1.17 eV above the lowest that was found at that charge, which lies on site 1 of Ga's 2 kinds (4 O at a mean 1.84 Å in the crystal) and site 3 of O's 3 kinds (3 Ga at a mean 1.87 Å in the crystal). The level between the two charges' lowest states, which needs a change of site, is at 2.55 eV from the valence band's edge.", "In Be_Ga–C_O(+1), C has left its site.", "At the other charge's structure Be_Ga–C_O(+1) has a lower electronic state than the one whose values are given: by 0.44 eV in HSE06 (net spin 0 μB), 0.59 eV in DD-r²SCAN (net spin 0 μB), 0.55 eV in HISS (net spin 0 μB) and 0.34 eV in r²SCAN (net spin 0 μB).", "In HSE06 the relaxation energy of Be_Ga–C_O(+1) is from a calculated point that the curves leave out, where the carrier has partly spread. The extended curve passes above it, at 1.68 eV, since the spreading lowers that point and the extension can overshoot, so the electron's barrier is rough.", "In HSE06 and HISS the curves leave out one or more points at or between the minima, from where the energy or slope breaks from their trend, so barriers beyond that are less sure.", "In r²SCAN an atom ended over 0.25 Å from its start, so the values are for another structure than HSE06's.", "In r²SCAN the relaxation energy of Be_Ga–C_O(+1) is from a calculated point that the curves leave out, where the carrier has partly spread. The extended curve passes above it, at 1.50 eV, since the spreading lowers that point and the extension can overshoot, so the electron's barrier is rough.", "In r²SCAN an atom moves by over 0.6 Å, so one straight vibration describes the change only roughly."]}, "run_times": ["HSE06 relaxation and search for lower electronic states in our DFT code, 4 runs (170 atoms): 26 to 45 s each on one H100.", "HSE06 in our DFT code: both charges' relaxations, the points of both curves, and the searches for lower electronic states (170 atoms): 194 s on one H100.", "HSE06 relaxation of the perfect supercell, and band edges in the primitive cell, in our DFT code (170 atoms): 19 s on one H200.", "HSE06 electron–phonon couplings with the band edges in our DFT code (170 atoms): 78 s on one H100.", "DD-r²SCAN in our DFT code: both charges' relaxations, the points of both curves, and the searches for lower electronic states (170 atoms): 255 s on one H100.", "DD-r²SCAN relaxation of the perfect supercell, and band edges in the primitive cell, in our DFT code (170 atoms): 17 s on one H200.", "HISS in our DFT code: both charges' relaxations, the points of both curves, and the searches for lower electronic states (170 atoms): 248 s on one H100.", "HISS relaxation of the perfect supercell, and band edges in the primitive cell, in our DFT code (170 atoms): 51 s on one H200.", "r²SCAN in our DFT code: both charges' relaxations, the points of both curves, and the searches for lower electronic states (170 atoms): 1,450 s on 32 vCPUs (Intel Xeon Platinum 8488C).", "r²SCAN relaxation of the perfect supercell, and band edges in the primitive cell, in our DFT code (170 atoms): 20 s on 32 vCPUs (AMD EPYC)."]}